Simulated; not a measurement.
{"reaction": "SiH2(NMe2)2 + NH3 → SiH2(NH2)(NMe2) + HNMe2", "what": "Exchange of NMe2 in bis(dimethylamino)silane with NH3, in the gas", "ligands": {"NMe2": "dimethylamido", "NH2": "amido"}, "about": "Each species is calculated as one uncharged molecule in vacuum, in its lowest form found, whatever its form in a real solid, liquid or vapour. Molecules are chosen to fill series, and some have never been made.", "series": ["Exchange of X in SiH2X2 with NH3, in the gas", "Exchange of NMe2 in SiH2(NMe2)2 with a co-reactant, in the gas"], "method": {"program": "The DFT code, in Gaussian basis sets, with all electrons and scalar relativity (X2C).", "structures": "Shapes, conformers and spins were searched with the learned potential OrbMol-v2. The lowest few of each spin were then relaxed in PBE0-D3(BJ), which also gave the harmonic vibrations. That used x2c-TZVPPall on C and H, and the energies' basis on other atoms.", "energies": "Single points on those structures, each with a search for lower electronic states, in x2c-TZVPPall (quadruple zeta from K on) with added diffuse functions, and with no counterpoise correction. Open shells are unrestricted, and so is a singlet where that lowers it. Each species has the spin that is lowest in ωB97M-V, which is the main method. ωB97M(2) is a double hybrid.", "CCSD(T)": "On restricted Hartree–Fock orbitals, in x2c-TZVPPall, plus MP2's change on going to x2c-QZVPPall with added diffuse functions. Hf to Hg instead have cc-pwCVTZ-PP and cc-pwCVQZ-PP, with core potentials. The valence is correlated, with any shells just under it, and the rest is frozen. It isn't extrapolated to a complete basis.", "thermal_terms": "An ideal gas at 1 bar, of rigid rotors with PBE0-D3(BJ)'s unscaled harmonic vibrations. The entropy of modes under about 100 cm⁻¹ is damped by Grimme's formula. Only one conformer counts, so entropies and free energies of floppy molecules are rough. All the methods share these terms, and the spin–orbit shift.", "charges_and_bond_orders": "Intrinsic charges and spin populations come from the DFT code's own form of intrinsic atomic orbitals, and bond orders are Wiberg–Mayer indices in similar orbitals.", "spin_orbit_coupling": "Only degenerate radicals' first-order lowering is counted, from their PBE0 orbitals, or for a free atom from the DFT code's built-in PBE atom."}, "check_against_measurements": "This reaction counts as unchecked, as the check had too few cases like it. On 30 measured exchange enthalpies (nearly all the mean, per ligand, of replacing all of a centre's halides, methyls or hydrides with HF or water), ωB97M-V is off by a mean of 5 kJ/mol (11%), and passes the marks that were set beforehand.", "check_of_the_search": "Of 139 random reactions that were searched again, with 2.5 times the effort and other random starts, 0 of 263 species and 2 of 32 saddles came out over 4 kJ/mol lower. The largest fall in a barrier was 41 kJ/mol (13%). The reaction enthalpies moved by a mean of 0.1 kJ/mol (0.04%). That leaves out 1 whose repeat hadn't ended.", "products_less_reactants": {"enthalpy_at_298_K_kJ_per_mol": {"ωB97M-V": 5.4, "PBE0-D3(BJ)": 6.1, "r²SCAN-D4": 4.9, "ωB97M(2)": 5.8, "CCSD(T)": 6.3}, "agreement": "The 5 values agree on its sign. They span 1 kJ/mol, or 25% of ωB97M-V's.", "its_parts_kJ_per_mol": {"ωB97M-V electronic energy": 4.5, "spin–orbit shift": 0.0, "PBE0-D3(BJ) zero-point energy": 4.0, "heating to 298 K": -3.1}, "PBE0-D3(BJ)_entropy_at_298_K_J_per_mol_K": 28, "ωB97M-V_Gibbs_energy_at_1_bar_kJ_per_mol": {"298 K": -3, "500 K": -10, "700 K": -18}, "D3(BJ)_dispersion's_part_of_PBE0's_value_kJ_per_mol": 7.0}, "barrier": {"path": "One step, in the reactant's spin, in which one molecule of the co-reactant binds to the centre, and passes a hydrogen to the leaving ligand's donor atom. No other mechanism was searched, and one may be faster. Any complex of the two reactants isn't calculated here. Where a Lewis acid meets a base such as NH3 or H2O, the barrier from their complex can be higher by 100 kJ/mol or more.", "search": "It's the lowest found in 24 tries with the learned potential OrbMol-v2, refined in PBE0-D3(BJ). Only the potential's own saddle, which lies close by, was followed downhill to both sides.", "check_against_measurements": "This kind of step is unchecked, as the check had no such case. A check on 9 measured activation energies (of β-hydride elimination from alkyls of B, Al and Ga, and of the decay of SiH4, Si2H6 and GeH4) missed its marks, as only 5 gave a saddle in PBE0. With ωB97M-V added for such saddles, 9 of the same cases give one, and ωB97M-V is off by a mean of 10 kJ/mol (6.3%), and most on Si2H6, whose saddle lies under its products. Its changes between like molecules are 83% off, and too few are clear for a verdict.", "from_the_separate_reactants_to_the_saddle_without_tunnelling": {"enthalpy_at_298_K_kJ_per_mol": {"ωB97M-V": 104.3, "PBE0-D3(BJ)": 90.9, "r²SCAN-D4": 90.6, "ωB97M(2)": 106.4, "CCSD(T)": 106.4}, "agreement": "The 5 values agree on its sign. They span 16 kJ/mol, or 15% of ωB97M-V's.", "its_parts_kJ_per_mol": {"ωB97M-V electronic energy": 110.2, "spin–orbit shift": 0.0, "PBE0-D3(BJ) zero-point energy": 0.4, "heating to 298 K": -6.2}, "PBE0-D3(BJ)_entropy_at_298_K_J_per_mol_K": -169, "ωB97M-V_Gibbs_energy_at_1_bar_kJ_per_mol": {"298 K": 155, "500 K": 189, "700 K": 222}, "D3(BJ)_dispersion's_part_of_PBE0's_value_kJ_per_mol": -13.0}, "saddle_in_PBE0-D3(BJ)": {"imaginary_wavenumber_cm⁻¹": 1298, "breaking": [{"bond": "N–H", "length_Å": 1.34, "order": 0.4}, {"bond": "Si–N", "length_Å": 1.889, "order": 0.57}], "forming": [{"bond": "N–H", "length_Å": 1.254, "order": 0.45}, {"bond": "Si–N", "length_Å": 2.017, "order": 0.45}], "moving_hydrogen's_intrinsic_charge_e": 0.31, "centre's_intrinsic_charge_e": 1.02, "atoms_Å": "Si 0.000 0.000 0.000; H -0.715 -1.315 -0.071; H 0.409 1.213 -0.778; C 2.792 0.000 -0.392; N 1.593 -0.741 -0.114; C 1.850 -2.118 0.200; H 2.543 1.015 -0.708; H 3.458 0.076 0.482; H 3.375 -0.471 -1.196; H 2.426 -2.242 1.130; H 0.909 -2.659 0.318; H 2.424 -2.610 -0.597; C 0.703 1.659 2.181; N -0.190 0.584 1.786; C -0.242 -0.476 2.779; H 1.738 1.309 2.246; H 0.662 2.464 1.446; H 0.411 2.060 3.156; H -0.970 -1.231 2.477; H -0.537 -0.075 3.752; H 0.732 -0.965 2.886; N -1.837 0.831 0.052; H -1.280 0.922 1.267; H -1.997 1.688 -0.461; H -2.644 0.232 -0.054"}}, "rates": {"method": "Transition-state theory for this one path, with no tunnelling or recrossing, for a free precursor molecule in 100 Pa of the co-reactant. It's capped where the step or its reverse would outrun the collisions of hard spheres 5 Å across. Where the two bind by over about 90 kJ/mol, most of the precursor can be held as their complex, and reacts more slowly than this. It's the forward rate alone, in the high-pressure limit, so a small molecule at a reactor's pressure can be far slower, and a surface far faster. The rates aren't checked against measurements, and an error of 10 kJ/mol changes one 8-fold at 300 °C. The methods share their entropies, whose error can be tenfold too, and isn't in the spread.", "200 °C": {"log10_of_the_rate_per_s": {"ωB97M-V": -10.3, "PBE0-D3(BJ)": -8.9, "r²SCAN-D4": -8.8, "ωB97M(2)": -10.6, "CCSD(T)": -10.6}, "spread_across_methods_in_powers_of_ten": 1.7, "in_ωB97M-V": {"set_by": "the saddle", "ΔH_kJ_per_mol": 105, "log10_of_the_prefactor_of_exp(−ΔH/RT)_per_s": 1.2}}, "300 °C": {"log10_of_the_rate_per_s": {"ωB97M-V": -8.2, "PBE0-D3(BJ)": -7.0, "r²SCAN-D4": -7.0, "ωB97M(2)": -8.4, "CCSD(T)": -8.4}, "spread_across_methods_in_powers_of_ten": 1.4, "in_ωB97M-V": {"set_by": "the saddle", "ΔH_kJ_per_mol": 105, "log10_of_the_prefactor_of_exp(−ΔH/RT)_per_s": 1.4}}, "400 °C": {"log10_of_the_rate_per_s": {"ωB97M-V": -6.7, "PBE0-D3(BJ)": -5.7, "r²SCAN-D4": -5.7, "ωB97M(2)": -6.9, "CCSD(T)": -6.9}, "spread_across_methods_in_powers_of_ten": 1.2, "in_ωB97M-V": {"set_by": "the saddle", "ΔH_kJ_per_mol": 106, "log10_of_the_prefactor_of_exp(−ΔH/RT)_per_s": 1.5}}}, "species": [{"species": "SiH2(NMe2)2", "name": "bis(dimethylamino)silane", "formula": "C4H14N2Si", "spin": "singlet", "starts_relaxed": {"by the learned potential": 32, "by DFT, until clearly higher": 2}, "in_PBE0-D3(BJ)": {"bonds_to_the_centre": [{"ligand": "H", "count": 2, "distances_Å": {"Si–H": 1.493}, "bond_order": 0.88, "relaxed_force_constant_N_per_m": 268, "ligand's_intrinsic_charge_e": -0.18}, {"ligand": "NMe2", "count": 2, "distances_Å": {"Si–N": 1.713}, "bond_order": 0.87, "relaxed_force_constant_N_per_m": 427, "ligand's_intrinsic_charge_e": -0.35}], "angles_degrees": {"H–Si–H": [109], "H–Si–N": [103, 116], "N–Si–N": [110]}, "centre's_charge_e": {"intrinsic": 1.05, "Bader": 2.95}, "dipole_moment_D": 0.87, "highest_filled_level_eV": -6.24, "orbital_gap_eV": 6.02, "zero_point_energy_kJ_per_mol": 479.2, "entropy_at_298_K_J_per_mol_K": 412, "strongest_harmonic_infrared_bands_[cm⁻¹,km/mol]": [[916, 303], [1028, 189], [2161, 188], [2984, 393], [3022, 185]], "atoms_Å": "Si 0.000 0.000 0.000; H -1.161 -0.906 -0.244; H -0.040 1.107 -1.000; C 2.685 -0.578 0.168; N 1.348 -1.052 -0.088; C 1.298 -2.361 -0.685; H 2.652 0.399 0.652; H 3.223 -1.263 0.835; H 3.275 -0.484 -0.754; H 1.792 -3.102 -0.045; H 0.263 -2.674 -0.826; H 1.795 -2.391 -1.665; C -0.369 2.203 1.655; N 0.015 0.824 1.501; C 0.128 0.107 2.746; H 0.354 2.742 2.279; H -0.408 2.696 0.683; H -1.355 2.310 2.127; H 0.457 -0.917 2.563; H -0.825 0.070 3.291; H 0.866 0.581 3.406"}}, {"species": "NH3", "name": "ammonia", "formula": "H3N", "smiles": "N", "spin": "singlet"}, {"species": "SiH2(NH2)(NMe2)", "name": "amino(dimethylamino)silane", "formula": "C2H10N2Si", "spin": "singlet", "starts_relaxed": {"by the learned potential": 32, "by DFT, until clearly higher": 2}, "in_PBE0-D3(BJ)": {"bonds_to_the_centre": [{"ligand": "H", "count": 2, "distances_Å": {"Si–H": 1.494}, "bond_order": 0.87, "relaxed_force_constant_N_per_m": 267, "ligand's_intrinsic_charge_e": -0.19}, {"ligand": "NH2", "count": 1, "distances_Å": {"Si–N": 1.712}, "bond_order": 0.9, "relaxed_force_constant_N_per_m": 400, "ligand's_intrinsic_charge_e": -0.36}, {"ligand": "NMe2", "count": 1, "distances_Å": {"Si–N": 1.713}, "bond_order": 0.87, "relaxed_force_constant_N_per_m": 427, "ligand's_intrinsic_charge_e": -0.35}], "angles_degrees": {"H–Si–H": [108], "H–Si–N": [103, 104, 116, 117], "N–Si–N": [110]}, "centre's_charge_e": {"intrinsic": 1.08, "Bader": 2.95}, "dipole_moment_D": 0.86, "highest_filled_level_eV": -6.27, "orbital_gap_eV": 6.07, "zero_point_energy_kJ_per_mol": 330.7, "entropy_at_298_K_J_per_mol_K": 361, "strongest_harmonic_infrared_bands_[cm⁻¹,km/mol]": [[324, 117], [950, 273], [2161, 198], [2187, 139], [2983, 188]], "atoms_Å": "Si 0.000 0.000 0.000; H -0.394 -1.179 -0.830; H -1.080 1.023 -0.090; N 0.274 -0.692 1.542; H -0.124 -1.584 1.778; H 0.460 -0.133 2.357; C 1.340 2.028 -1.325; N 1.402 0.845 -0.506; C 2.701 0.219 -0.491; H 2.060 2.778 -0.976; H 1.568 1.819 -2.380; H 0.344 2.471 -1.278; H 3.463 0.916 -0.121; H 2.695 -0.648 0.171; H 3.014 -0.112 -1.491"}}, {"species": "HNMe2", "name": "dimethylamine", "formula": "C2H7N", "smiles": "CNC", "spin": "singlet"}], "run_times": ["search over shapes, conformers and spins, with the learned potential OrbMol-v2, 4 runs (4 to 21 atoms): 11 to 83 s each on 4 vCPUs (AMD EPYC).", "PBE0-D3(BJ) relaxations and vibrations, in the DFT code (21 atoms): 66 s on 8 vCPUs (AMD EPYC).", "single points in four functionals, with PBE0's charges and bond orders, in the DFT code, 2 runs (21 to 25 atoms): 60 to 153 s each on 8 vCPUs (AMD EPYC).", "PBE0-D3(BJ) relaxations and vibrations, in the DFT code, 3 runs (4 to 15 atoms): 7 to 94 s each on 4 vCPUs (AMD EPYC).", "single points in four functionals, with PBE0's charges and bond orders, in the DFT code, 3 runs (4 to 15 atoms): 15 to 91 s each on 4 vCPUs (AMD EPYC).", "CCSD(T) in a triple-zeta basis, and MP2 in a quadruple-zeta one, in the DFT code, 2 runs (15 to 21 atoms): 42 to 184 s each on 16 vCPUs (AMD EPYC).", "CCSD(T) in a triple-zeta basis, and MP2 in a quadruple-zeta one, in the DFT code (4 atoms): 3 s on 4 vCPUs (AMD EPYC).", "CCSD(T) in a triple-zeta basis, and MP2 in a quadruple-zeta one, in the DFT code (10 atoms): 11 s on 8 vCPUs (AMD EPYC).", "search for the saddle point, with the learned potential OrbMol-v2 (25 atoms): 381 s on 4 vCPUs (AMD EPYC).", "PBE0-D3(BJ) saddle search and vibrations, in the DFT code (25 atoms): 103 s on 8 vCPUs (AMD EPYC).", "CCSD(T) in a triple-zeta basis, and MP2 in a quadruple-zeta one, in the DFT code (25 atoms): 341 s on 32 vCPUs (AMD EPYC)."]}